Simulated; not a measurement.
{"formula": "La3RuGe2", "space_group": "Pnma", "property": "relaxed structure and formation energy", "method": {"name": "r²SCAN", "program": "dft", "known_error": "On alloys and other crystals with few anions or none in our tests, it missed measured formation enthalpies by 0.05 eV per atom and volumes by 1.5% on average. Its competing phases and elements may have used any of our builds. Put on one zero, their energies agreed within 0.13 meV per atom in nine of ten, but about one magnetic run in fifty ended in another state."}, "notes": ["The hull is built from a list of measured and predicted phases of these elements, in the same method. Most of those were relaxed by a learned potential and then loosely by DFT, which in a few left the potential's cell as it was.", "In our tests the cohesive energies of 22 transition metals missed by 0.4 eV per atom on average, and a compound carries its elements' errors in proportion.", "The states at the Fermi level are averaged over about 0.1 eV.", "A label such as La1 counts that element's sites, in the structure's order.", "The formation energy is relative to double hcp La, hcp Ru and diamond Ge.", "Our list of phases has no other structure of this formula, so none was compared."], "structure": {"cell": {"a": 12.417, "b": 4.497, "c": 11.433}, "sites": [["La", "4c", 0.0635, 0.25, 0.1213], ["La", "4c", 0.2217, 0.25, 0.7899], ["La", "4c", 0.382, 0.25, 0.0475], ["Ru", "4c", 0.1209, 0.25, 0.3431], ["Ge", "4c", 0.2935, 0.25, 0.4832], ["Ge", "4c", 0.482, 0.25, 0.8079]], "relaxed_in": "r²SCAN", "before_relaxation": {"source": "a calculated one from the Alexandria database", "space_group": "Pnma", "cell": {"a": 12.391, "b": 4.44, "c": 11.619}, "sites": [["La", "4c", 0.0595, 0.25, 0.1222], ["La", "4c", 0.2229, 0.25, 0.7927], ["La", "4c", 0.3824, 0.25, 0.0505], ["Ru", "4c", 0.1245, 0.25, 0.3531], ["Ge", "4c", 0.2983, 0.25, 0.4884], ["Ge", "4c", 0.4828, 0.25, 0.8089]]}}, "values": {"formation_energy_eV_per_atom": -0.784, "energy_above_hull_meV_per_atom": 22, "cohesive_energy_eV_per_atom": 5.09, "band_gap_eV": 0.0, "states_at_fermi_level_per_eV_per_atom": 0.58, "unenhanced_sommerfeld_coefficient_mJ_per_K2_per_mol_of_atoms": 1.36, "density_g_per_cm3": 6.9, "volume_Å3_per_atom": 26.6, "magnetic_order": "none", "dimensions_of_bonding": 3, "is_polar": false, "nearest_neighbours_Å": {"Ru–Ge": 2.62, "La–Ru": 2.63, "La–Ge": 3.01}, "neighbours": {"La1": "1 Ru at 2.63 Å, 5 Ge (2 at 3.15, 2 at 3.27 and 1 at 3.56 Å) and 5 La (2 at 3.90, 2 at 3.99 and 1 at 4.04 Å)", "La2": "2 Ru at 3.04 Å, 5 Ge at 3.16 to 3.62 Å and 5 La (1 at 3.56, 2 at 3.79 and 2 at 3.99 Å)", "La3": "5 Ge (1 at 3.01, 2 at 3.22 and 2 at 3.26 Å), 3 Ru (1 at 3.22 and 2 at 3.24 Å) and 5 La (1 at 3.56, 2 at 3.79 and 2 at 3.85 Å)", "Ru": "3 Ge (2 at 2.62 and 1 at 2.68 Å) and 6 La (1 at 2.63 and 5 at 3.04 to 3.24 Å)", "Ge1": "1 Ru at 2.68 Å and 8 La at 3.16 to 3.62 Å", "Ge2": "2 Ru at 2.62 Å (118° apart) and 7 La at 3.01 to 3.26 Å"}, "lowest_mixture_of_other_formulas": [{"formula": "La3Ru2Ge2", "space_group": "Pbcm", "share_of_atoms": 0.538, "formation_energy_eV_per_atom": -0.709, "structure_is_by_analogy": true}, {"formula": "La4Ge3", "space_group": "I-43d", "share_of_atoms": 0.359, "formation_energy_eV_per_atom": -0.974, "structure_is_by_analogy": true}, {"formula": "La5RuGe2", "space_group": "Pnma", "share_of_atoms": 0.103, "formation_energy_eV_per_atom": -0.726, "structure_is_by_analogy": true}], "energy_above_that_mixture_meV_per_atom": 22}, "notes_on_the_results": {"notes": ["DFT reaches this structure both by itself and after a learned potential has taken the relaxation's first steps. No distortion of lower symmetry was looked for, except any that an order of spins or orbitals brings, so the crystal may be unstable against one.", "No lower state came from starting with parallel or opposed spins."]}, "run_times": {"relaxation_and_ground_state": ["The learned potential PET-MAD, first guess at the structure, which DFT may not use (24 atoms): 10 s on 4 vCPUs (AMD EPYC).", "r²SCAN single point, 2 runs (24 atoms, 20 k-points, spin-polarised): 86 to 87 s each on 4 vCPUs (Intel Xeon).", "r²SCAN single point, 10 runs: from 17 s (24 atoms, 72 k-points, light settings) to 1.9 min (48 atoms, 36 k-points, spin-polarised, light settings) on 16 vCPUs, summing to 7.4 min.", "r²SCAN relaxation, 3 runs (24 atoms): from 26 s (72 k-points, 2 steps) to 2.4 min (81 k-points, 13 steps) on 16 vCPUs (Intel Xeon), summing to 3.4 min.", "r²SCAN single point with band energies (24 atoms, 84 k-points, bands at 74 k-points): 1.9 min on 16 vCPUs (Intel Xeon).", "Together these used 3.6 vCPU-hours."]}}